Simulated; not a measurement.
{"formula": "C", "space_group": "Fd-3m", "property": "Seebeck coefficient against doping and temperature", "of": {"carriers": "electrons"}, "method": {"name": "Boltzmann equation at a constant relaxation time, on HSE06's bands with spin–orbit coupling, as our own script fitted them to its levels and r²SCAN's", "program": "The DFT code and BoltzTraP2 26.3.1", "known_error": "In our only tests with gaps over 1 eV in r²SCAN, on three oxides and TiCoSb, whose gaps reach 2.2 eV, it fell short of all 14 measured coefficients, typically by a third."}, "notes": ["BoltzTraP2 interpolated the bands from 325 k-points that symmetry leaves distinct, and misses further points near the edges by about 2 meV.", "Each mass is that of one parabolic band with as many electrons and the same conductivity or Seebeck coefficient.", "While one sign of carrier conducts, the coefficient depends on how the relaxation time changes with energy, and not on its length. The second set of values has scattering in proportion to the density of states, which in doped crystals missed measurements by more, nearly always falling short, and sometimes had the wrong sign.", "The highest power factor is sought among the dopings of 10¹⁷ to 10²¹ per cm³ that give the coefficient the carriers' own sign, and leave the Fermi level within 0.5 eV of the gap.", "Doping only moves the Fermi level in the static crystal's bands, which is crude at 10²¹ per cm³. Phonon drag and polarons are left out, and whether the crystal can be so doped or so heated isn't calculated.", "The remaining notes are on the crystal's structure and ground state.", "A real form can lie above another if it is made at high pressure or temperature. DFT can also misrank two forms, as r²SCAN puts rutile above anatase, and hcp Co above bcc.", "The gap in r²SCAN is typically 20 to 30% too narrow, by our tests."], "caution": "The crystal's structure or ground state is in some doubt; see the notes after the results.", "values": {"net_doping_per_cm3": [1e+18, 1e+19, 1e+20, 1e+21], "seebeck_coefficient_microvolt_per_K": {"300 K": [-553, -356, -170, -47], "600 K": [-643, -445, -251, -91], "900 K": [-696, -497, -302, -126]}, "seebeck_coefficient_with_scattering_by_density_of_states_microvolt_per_K": {"300 K": [-504, -308, -132, -29], "600 K": [-595, -398, -207, -60], "900 K": [-647, -449, -255, -88]}, "conductivity_over_relaxation_time_1e18_per_ohm_m_s": {"300 K": [0.074, 0.74, 7.4, 71], "600 K": [0.073, 0.73, 7.3, 70], "900 K": [0.071, 0.71, 7.1, 69]}, "fermi_level_above_the_conduction_band_bottom_eV": {"300 K": [-0.1, -0.04, 0.04, 0.22], "600 K": [-0.26, -0.14, -0.01, 0.21], "900 K": [-0.43, -0.25, -0.07, 0.19]}, "conductivity_mass_in_electron_masses": {"300 K": [0.38, 0.38, 0.38, 0.4], "600 K": [0.39, 0.39, 0.39, 0.4], "900 K": [0.39, 0.39, 0.4, 0.41]}, "seebeck_mass_in_electron_masses": {"300 K": [1.6, 1.6, 1.6, 1.6], "600 K": [1.6, 1.6, 1.6, 1.6], "900 K": [1.6, 1.6, 1.6, 1.6]}, "highest_power_factor_over_relaxation_time_1e10_W_per_m_K2_s": {"300 K": 22, "600 K": 62, "900 K": 110}, "doping_at_that_power_factor_per_cm3": {"300 K": 2e+20, "600 K": 5e+20, "900 K": 9e+20}, "seebeck_coefficient_at_that_power_factor_microvolt_per_K": {"300 K": -130, "600 K": -136, "900 K": -136}, "gap_of_these_bands_eV": 5.29}, "structure": {"origin_choice": 2, "cell": {"a": 3.56}, "sites": [["C", "8a", 0.125, 0.125, 0.125]], "relaxed_in": "r²SCAN", "starting_structure": "a measured one from the Crystallography Open Database"}, "ground_state": {"method": "r²SCAN", "program": "dft", "energy_above_hull_meV_per_atom": 113, "magnetic_order": "none"}, "notes_on_the_results": {"notes": ["The bands are r²SCAN's, corrected by a fit to HSE06's own levels at 70 k-points. Near the edges the fit misses a point that is left out of it by about 2 meV, on average.", "The bands have a gap of 5.29 eV, against a gap of 4.36 eV in r²SCAN with spin–orbit coupling.", "Within 0.3 eV of their bottom, the conduction bands have minima at a point near k = (0.74, 0, 0) (6 valleys). Here k is in the reciprocal axes of the conventional cell. Valleys with a barrier of under 15 meV between them count as one.", "The remaining notes are on the crystal's structure and ground state.", "Another structure of this formula, a measured one (COD 1200018) in space group R-3m, whose strongest bonds, judged by their lengths, form layers, lies 113 meV per atom below the crystal."]}, "run_times": {"this_property": ["r²SCAN+SOC single point with band energies, 5 runs (2 atoms, 9×9×9 k-mesh): from 1 s (bands at 22 k-points) to 3 s (bands at 123 k-points) on 4 vCPUs (AMD EPYC), summing to 11 s.", "Gaussian-process model of a hybrid's correction to the bands, 3 runs: 1 to 2 s each on 4 vCPUs (AMD EPYC), summing to 5 s.", "HSE06+SOC single point with band energies, 2 runs (2 atoms, 432 k-points, light settings): 20 s (bands at 20 k-points) and 49 s (bands at 28 k-points) on 16 vCPUs (AMD EPYC).", "BoltzTraP2, band interpolation and Boltzmann transport (2 atoms, 5 bands, 325 irreducible k-points): 97 s on 4 vCPUs (AMD EPYC).", "BoltzTraP2, band interpolation and search for valleys (2 atoms, 5 bands, 325 irreducible k-points): 94 s on 4 vCPUs (AMD EPYC).", "Together these used 32 vCPU-minutes."]}}